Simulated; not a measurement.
{"subject": "Diffusion of one Co adatom on monolayer WSe₂ under 3% of biaxial tension", "series": ["Adatoms on monolayer WSe₂ under 3% of biaxial tension, in which the adatom changes", "Co adatoms on monolayer WSe₂, under strain, in which the biaxial strain changes"], "substrate": "The cell has W₁₆Se₃₂ and one adatom, in 13.59 × 13.59 Å at 60°, and is 18.8 Å high. The sheet is free-standing, with no atom held, and its unstrained r²SCAN+rVV10 lattice constant is 3.299 Å. The clean slab was relaxed in each semilocal method, also from one random shake, which found nothing lower by over 0.02 eV.", "method": {"r²SCAN+rVV10": "Plane-wave PAW in the DFT code, with a cutoff of 510 eV (the middle of a smooth one), 2 × 2 k-points centred on Γ, Gaussian smearing of 0.01 eV extrapolated to zero, and a dipole correction. Spin is collinear, with a free moment. Each site and saddle is converged to 0.03 eV/Å on DFT's own forces, and each saddle's DFT curvature along its path is negative or nearly zero, unless a doubt says otherwise. Forces had an SCF tolerance of 1e-6 eV an atom, which is looser than the default. Each energy had the default, and the program's search for lower electronic states.", "rev-vdW-DF2": "Converged in the same way at its own lattice constant (+0.2%), with a cutoff of 420 eV. r²SCAN+rVV10's points didn't give its barriers, so it had a search of its own, from those paths.", "PBEsol": "Converged in the same way at its own lattice constant (-0.9%), with a cutoff of 420 eV. Its points began at r²SCAN+rVV10's, and it had no search of its own for other sites or paths.", "HSE06+D3(BJ)": "Single points on r²SCAN+rVV10's structures, at 420 eV, with the search for lower electronic states. D3 has its published weights, under which its coefficients can jump along a path, so the barriers are HSE06's without it. Only each route's highest saddle was repeated.", "search": "The learned potential PET-OMat-S v1.0.0 and then PET-OMAD-S v1.0.0 and then PET-OMat-S v1.0.0, corrected to this case's 27 r²SCAN+rVV10 points, proposed the structures. From 7 unlike places it found 2 sites and traced 3 paths between sites. Exchange with the surface's atoms isn't covered. Every energy here is DFT's, but which sites a saddle joins, and the stability of each point in other directions, rest on that corrected potential.", "left_out": "The energies have no zero-point or thermal part, and no spin–orbit coupling. The cell is neutral, and the surface has no defects but those named."}, "known_errors": ["Against 87 measured barriers on flat faces, mostly of metals, r²SCAN+rVV10's median error is 26% (0.08 eV), more often too high than too low, which misses our mark of 20%. Between cases that share an adatom or a substrate and differ by over 0.1 eV, it has the right order in 169 of 186 pairs, with a mean error of 47% of the mean difference. The measurements have errors too, and those of different laboratories sometimes differ severalfold. Only 9 of them aren't on metals (Ge(001), Si(001), TiO2(110), graphene), and there the median error is 31% (0.09 eV), or 26% in PBEsol.", "Against 26 measured adsorption energies of metal atoms, nearly all on metals, r²SCAN+rVV10's median error is 26% (0.53 eV; always guessing the measured median gives 15%), and it binds too strongly in 21. That misses our mark of 10%.", "A harder search from other starts, begun on another potential, was made for 10 random cases of this sort. It changed 1 of 8 barriers by over 0.03 eV (+0.03 eV), and 1 more had a value in only one of the searches. Rearranged structures are only met by chance, and it met one over 0.1 eV below the usual search's lowest in none of those cases. In one its lowest site was 0.4 eV (15%) higher.", "In 5 random cases on sheets, a wider cell changed barriers by a mean of 0.01 eV (2% of their mean size) and at most 0.02 eV, and adsorption energies by a mean of 0.03 eV (1% of their mean size) and at most 0.08 eV. In 1 case the larger cell gave no barrier."], "meanings": "An adsorption energy is from the clean slab and the free atom, and is negative where the atom binds. A barrier for hopping is the highest saddle on the lowest route that was found from the adatom's lowest site to a copy of it, less that site's energy. A structure counts as rearranged, and not as a site, if an atom of the slab has left its place, or if the adatom lies over 2 Å below where it would touch the slab from above (by covalent radii).", "doubts": ["Some of these results are doubtful; see the notes after them."], "energies_eV": {"barrier for hopping, in the easiest direction": {"r²SCAN+rVV10": 0.727, "rev-vdW-DF2": 0.869, "PBEsol": 0.946, "HSE06": 0.216}, "adsorption energy": {"r²SCAN+rVV10": -1.877, "rev-vdW-DF2": -2.223, "PBEsol": -2.839, "HSE06+D3(BJ)": -1.035}, "adsorption energy in the rearranged structure": {"r²SCAN+rVV10": -2.365}}, "agreement_between_methods": ["The barrier for hopping spans 0.730 eV among these 4 methods, or 106% of their mean size.", "The adsorption energy spans 1.804 eV among these 4 methods, or 90% of their mean size.", "They agree on the sign of each energy that more than one of them gives."], "rates_per_second": {"about": "At 25, 100, 250 and 400 °C, for crossing one copy of that saddle from the site that its barrier counts from, by transition-state theory with no tunnelling or recrossing. Every method takes r²SCAN+rVV10's prefactors, which treat the adatom alone, on a held slab, as a quantum harmonic oscillator. The prefactors haven't been checked against measurements, and an error of 0.1 eV in a barrier changes a rate 49-fold at 25 °C and 5.6-fold at 400 °C.", "hopping, in the easiest direction": {"prefactor": "2.2e13, 2.1e13, 2.0e13, 2.0e13 (from vibrations of 5.6, 5.9 and 6.6 THz at the site, and 2.9 and 3.8 THz across the saddle)", "r²SCAN+rVV10": "1.1e1, 3.2e3, 2.0e6, 7.2e7", "rev-vdW-DF2": "4.4e-2, 3.8e1, 8.6e4, 6.2e6", "PBEsol": "2.2e-3, 3.5e0, 1.6e4, 1.7e6", "HSE06": "4.8e9, 2.5e10, 1.7e11, 4.8e11", "fastest_over_slowest": "2.2e12, 7.2e9, 1.1e7, 2.9e5"}}, "routes_in_r²SCAN+rVV10": {"barrier for hopping, in the easiest direction": "Routes of this height span the whole plane. On the corrected potential one of them has 2 moves, of 2.1 and 2.1 Å, and advances by (-1.7, 3.0) Å."}, "sites_and_saddles_in_r²SCAN+rVV10": {"lowest site": {"place": "the site above W", "nearest_neighbours_A": "1 Se at 2.23, 1 Se at 2.24, 1 Se at 2.28, 1 W at 2.52", "height_over_the_clean_slab's_outermost_atom_A": 0.93, "most_displaced_atom_of_the_slab": "Se, by 0.15 Å", "adatom's_Bader_charge_e": 0.35, "adatom's_Hirshfeld_moment_muB": 1.23, "cell's_moment_muB": 1.0, "highest_filled_and_lowest_empty_level_at_the_sampled_k_points_from_the_vacuum_eV": {"r²SCAN+rVV10": [-4.42, -3.71], "HSE06+D3(BJ)": [-4.25, -3.47]}, "atoms_around_the_adatom_A": "Co 0.00 0.00 0.00; Se -0.05 -2.06 -0.85; Se 1.77 1.08 -0.85; Se -1.83 1.06 -0.86; W 0.00 0.00 -2.52; Se 3.37 -1.94 -0.92; Se -3.45 -1.95 -0.92; Se -0.03 3.96 -0.92"}, "saddle of the hop": {"energy_over_the_lowest_site_eV": 0.727, "place": "0.7 Å from a hexagon's centre", "nearest_neighbours_A": "2 Se at 2.38", "height_over_the_clean_slab's_outermost_atom_A": 1.59, "most_displaced_atom_of_the_slab": "Se, by 0.08 Å", "adatom's_Bader_charge_e": 0.34, "adatom's_Hirshfeld_moment_muB": 2.45, "cell's_moment_muB": 3.0, "highest_filled_and_lowest_empty_level_at_the_sampled_k_points_from_the_vacuum_eV": {"r²SCAN+rVV10": [-4.26, -3.89], "HSE06+D3(BJ)": [-4.05, -3.63]}, "adatom's_rough_share_of_the_motion_along_the_path": 0.97, "atoms_around_the_adatom_A": "Co 0.00 0.00 0.00; Se 0.66 1.66 -1.57; Se -1.11 -1.40 -1.57; Se 2.28 -1.32 -1.57; W -1.08 0.62 -3.18; Se -2.79 1.61 -1.57; W 2.31 0.64 -3.22; W 0.60 -2.33 -3.22"}, "other site 1": {"energy_over_the_lowest_site_eV": 0.667, "place": "a hexagon's centre", "nearest_neighbours_A": "1 Se at 2.50, 1 Se at 2.52, 1 Se at 2.58", "height_over_the_clean_slab's_outermost_atom_A": 1.65, "most_displaced_atom_of_the_slab": "Se, by 0.03 Å", "adatom's_Bader_charge_e": 0.32, "adatom's_Hirshfeld_moment_muB": 2.32, "cell's_moment_muB": 3.0, "highest_filled_and_lowest_empty_level_at_the_sampled_k_points_from_the_vacuum_eV": {"r²SCAN+rVV10": [-4.17, -3.81]}, "atoms_around_the_adatom_A": "Co 0.00 0.00 0.00; Se 1.66 -0.90 -1.63; Se -1.69 -0.90 -1.63; Se -0.02 2.00 -1.63; W -0.02 -1.90 -3.28; W 1.68 1.05 -3.28; W -1.72 1.05 -3.28; Se -0.02 -3.86 -1.65"}, "rearranged structure": {"energy_over_the_lowest_site_eV": -0.487, "place": "beneath the surface", "nearest_neighbours_A": "3 W at 2.33, 3 Se at 2.33", "height_over_the_clean_slab's_outermost_atom_A": -0.89, "most_displaced_atom_of_the_slab": "W, by 0.28 Å", "adatom's_Bader_charge_e": 0.1, "adatom's_Hirshfeld_moment_muB": 0.95, "cell's_moment_muB": 1.0, "highest_filled_and_lowest_empty_level_at_the_sampled_k_points_from_the_vacuum_eV": {"r²SCAN+rVV10": [-5.34, -4.45]}, "atoms_around_the_adatom_A": "Co 0.00 0.00 0.00; W 0.00 -2.23 -0.67; W -1.93 1.11 -0.67; W 1.93 1.11 -0.67; Se -1.83 -1.05 0.99; Se 1.83 -1.05 0.99; Se 0.00 2.11 0.99; Se 1.69 -0.97 -2.24; Se 0.00 1.95 -2.25; Se -1.69 -0.97 -2.25; W 3.45 -1.99 -0.74; W -3.45 -1.99 -0.75; W 0.00 3.98 -0.75; Se 0.00 -4.09 0.96; Se -3.54 2.04 0.96; Se 3.54 2.04 0.96"}}, "in_the_other_searches": {"rev-vdW-DF2": {"lowest site": {"place": "the site above W", "nearest_neighbours_A": "2 Se at 2.25, 1 Se at 2.27, 1 W at 2.53", "size_of_the_adatom's_moment_muB": 1.04}, "saddle of the easiest hop": {"place": "0.7 Å from a hexagon's centre", "nearest_neighbours_A": "2 Se at 2.17, 1 W at 2.76", "size_of_the_adatom's_moment_muB": 1.19}}}, "clean_surface": {"band_edges_on_a_Γ_centred_3x3_mesh_from_the_vacuum_eV": {"r²SCAN+rVV10": [-5.46, -4.14], "HSE06+D3(BJ)": [-5.61, -3.97]}, "the_same_at_the_k_points_of_the_adatom's_runs,_which_can_miss_the_edges": {"r²SCAN+rVV10": [-5.46, -3.9], "HSE06+D3(BJ)": [-5.64, -3.7]}}, "free_atom": {"moment_muB": {"r²SCAN+rVV10": 3.0, "rev-vdW-DF2": 3.0, "PBEsol": 3.0, "HSE06+D3(BJ)": 3.0}}, "notes_on_the_results": {"doubts": ["rev-vdW-DF2 converged on a lower saddle than the one given, which the search's last paths don't include, so it may have missed a lower route.", "The search met a structure in which the atom has gone beneath the surface, or displaced or reacted with its atoms, and which is 0.49 eV lower in r²SCAN+rVV10 and 0.55 eV lower in rev-vdW-DF2. So any barriers are those of a metastable adatom, and the barrier to that structure, which wasn't calculated, may be lower.", "In r²SCAN+rVV10 and HSE06+D3(BJ) the spin differs between a site and its saddle. The barrier assumes that it changes freely, and a crossing of the two states elsewhere on the path could lie higher."]}, "run_times": ["r²SCAN+rVV10 scan of a sheet's lattice constant in the DFT code (3 atoms): 15 s on 8 vCPUs (AMD EPYC).", "r²SCAN+rVV10 relaxation of a clean slab (48 atoms): 186 s on 16 vCPUs (AMD EPYC).", "search for sites and paths on the learned potential PET-OMat-S v1.0.0 (49 atoms): 67 s on 8 vCPUs (Intel Xeon).", "r²SCAN+rVV10 single points that steer the search in the DFT code, 5 runs (49 atoms): 340 to 641 s each on 16 vCPUs (AMD EPYC, AMD EPYC 9755, Intel Xeon).", "search for sites and paths on the learned potential PET-OMAD-S v1.0.0, corrected to the DFT points so far, 3 runs (49 atoms): 203 to 335 s each on 8 vCPUs (AMD EPYC).", "r²SCAN+rVV10 points that settle a minimum, and its search for lower states, in the DFT code, 3 runs (49 atoms): 437 to 951 s each on 16 vCPUs (AMD EPYC).", "r²SCAN+rVV10 points that settle a saddle, and its search for lower states, in the DFT code (49 atoms): 1,168 s on 16 vCPUs (Intel Xeon).", "search for sites and paths on the learned potential PET-OMat-S v1.0.0, corrected to the DFT points so far, 6 runs (49 atoms): 144 to 323 s each on 8 vCPUs (AMD EPYC, Intel Xeon).", "r²SCAN+rVV10 single point of a clean slab, with the search for lower states, in the DFT code (48 atoms): 207 s on 16 vCPUs (AMD EPYC).", "r²SCAN+rVV10 states of a free atom in the DFT code (1 atoms): 152 s on 8 vCPUs (AMD EPYC).", "r²SCAN+rVV10 single point of a clean slab, for its band edges, in the DFT code (48 atoms): 9 s on one H200.", "r²SCAN+rVV10 single points for the adatom's vibrations in the DFT code, 2 runs (49 atoms): 668 to 855 s each on 16 vCPUs (AMD EPYC 9755, Intel Xeon 6975P-C).", "rev-vdW-DF2 scan of a sheet's lattice constant in the DFT code (3 atoms): 22 s on 8 vCPUs (AMD EPYC).", "rev-vdW-DF2 relaxation of a clean slab, 2 runs (48 atoms): 13 to 69 s each on 16 vCPUs (AMD EPYC).", "rev-vdW-DF2 single point of a clean slab, with the search for lower states, in the DFT code (48 atoms): 51 s on 16 vCPUs (AMD EPYC).", "rev-vdW-DF2 states of a free atom in the DFT code (1 atoms): 109 s on 8 vCPUs (AMD EPYC).", "rev-vdW-DF2 points that settle a minimum, and its search for lower states, in the DFT code, 3 runs (49 atoms): 118 to 512 s each on 16 vCPUs (AMD EPYC, Intel Xeon).", "rev-vdW-DF2 points that settle a saddle, and its search for lower states, in the DFT code, 3 runs (49 atoms): 256 to 633 s each on 16 vCPUs (AMD EPYC, Intel Xeon).", "rev-vdW-DF2 single points that steer the search in the DFT code, 2 runs (49 atoms): 92 to 141 s each on 16 vCPUs (AMD EPYC 9755, Intel Xeon 6975P-C).", "PBEsol scan of a sheet's lattice constant in the DFT code (3 atoms): 18 s on 8 vCPUs (AMD EPYC).", "PBEsol relaxation of a clean slab, 2 runs (48 atoms): 8 to 54 s each on 16 vCPUs (AMD EPYC).", "PBEsol single point of a clean slab, with the search for lower states, in the DFT code (48 atoms): 47 s on 16 vCPUs (AMD EPYC).", "PBEsol states of a free atom in the DFT code (1 atoms): 26 s on 8 vCPUs (AMD EPYC).", "PBEsol points that settle a minimum, and its search for lower states, in the DFT code (49 atoms): 442 s on 16 vCPUs (Intel Xeon).", "PBEsol points that settle a saddle, and its search for lower states, in the DFT code (49 atoms): 483 s on 16 vCPUs (Intel Xeon).", "HSE06+D3(BJ) single point of a clean slab, with the search for lower states, in the DFT code (48 atoms): 40 s on one H200.", "HSE06+D3(BJ) states of a free atom in the DFT code (1 atoms): 49 s on 8 vCPUs (AMD EPYC).", "HSE06+D3(BJ) single point of a clean slab, for its band edges, in the DFT code (48 atoms): 11 s on one H200.", "HSE06+D3(BJ) single points, with the search for lower states, in the DFT code (49 atoms): 123 s on one H100."]}